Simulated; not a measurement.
{"formula": "Pd2AuZn3", "space_group": "P4/mmm", "property": "orbital make-up of the electronic states", "method": {"name": "r²SCAN, with Löwdin's projections of the states", "program": "our DFT code", "known_error": "In our tests on 61 crystals, our DFT code and VASP agreed within 0.05 eV on a centre and 1 point on a share nine times in ten, but another choice of orbitals often changes a share by 10 to 60% of itself, and typically moves a centre by 0.1 eV, or by 0.3 for an early metal's d and 0.7 for a metal's p."}, "notes": ["Our DFT code projects the states on free atoms' orbitals, made orthogonal by Löwdin's method, and our own script averages over energy, so counts and shares are approximate.", "A shell's centre is the mean energy of the middle 80% of its filled states, over all its element's atoms, and its marks are the means around their 10% and 90% points. Its count includes its share of the bonds, so a formally empty shell has one too.", "In our tests against measurement (in arXiv:1505.05245 and arXiv:2007.11150), r²SCAN put the d states of Zn and Cd 1.6 to 3.2 eV too high.", "Energies are from the Fermi level, and states are counted down to −12 eV, or −17 for Zn 3d. A shell may have gaps between its marks, so its centre is a mean and needn't be a level. Weight in a distant band can pull a mark far out, and the centre too.", "Densities of states are of both spins, and are converged to about 5%, except beside narrow peaks and in dips. Those at the Fermi level are averaged over about 0.1 eV, so beside a steep edge they take in its tail.", "These states are calculated without spin–orbit coupling, which would split Au 5d."], "caution": "Some of these results are doubtful; see the notes after them.", "values": {"filled_shells": {"Pd 4d": {"electrons_per_atom": 9.6, "centre_eV": -3.37, "lower_mark_eV": -5.6, "upper_mark_eV": -2.1}, "Au 5d": {"electrons_per_atom": 9.8, "centre_eV": -5.15, "lower_mark_eV": -7.3, "upper_mark_eV": -3.6}, "Zn 3d": {"electrons_per_atom": 10.0, "centre_eV": -7.64, "lower_mark_eV": -8.1, "upper_mark_eV": -6.7}}, "states_at_the_fermi_level_per_eV_per_atom": 0.28, "mean_states_per_eV_per_atom_in_ranges_from_the_fermi_level": {"−1.5 to 0 eV": 0.26, "−0.3 to 0 eV": 0.26, "0 to 0.3 eV": 0.3, "0 to 1.5 eV": 0.28}, "shares_at_the_fermi_level_percent": {"Pd 4d": 21, "Au 5d": 4, "Zn 3d": 1, "the rest": 74}, "states_at_the_fermi_level_per_eV_per_atom_of_its_element": {"Pd 4d": 0.17, "Au 5d": 0.075, "Zn 3d": 0.006}}, "structure": {"cell": {"a": 2.934, "c": 10.111}, "sites": [["Pd", "2g", 0, 0, 0.3396], ["Au", "1a", 0, 0, 0], ["Zn", "1d", 0.5, 0.5, 0.5], ["Zn", "2h", 0.5, 0.5, 0.1788]], "relaxed_in": "r²SCAN", "starting_structure": "a calculated one from the Alexandria database"}, "ground_state": {"method": "r²SCAN", "program": "our DFT code", "energy_above_hull_meV_per_atom": 12, "magnetic_order": "none"}, "notes_on_the_results": {"notes": ["Within 1.5 eV of the Fermi level the density of states, per eV and atom and averaged over about 0.1 eV, is highest (0.31) at the lower end of that range. Within 1.5 eV of the Fermi level it is lowest (0.23) at the upper end of that range.", "The rest of the states lies in shells that aren't named, such as most elements' outer s, or in no orbital, as between the atoms. At the Fermi level it is so large that the named shells are a poor description. Most metals' empty p shells aren't projected on, so their neighbours' counts and shares take in part of that weight."]}, "run_times": {"this_property": ["Our DFT code, r²SCAN single point with density of states (6 atoms, 576 k-points, 3,388-point k-mesh for the density of states): 35 s on 4 vCPUs (AMD EPYC)."]}}